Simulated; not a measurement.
{"formula": "LaPdBi", "space_group": "F-43m", "property": "point defect", "of": {"defect": "Sb on Bi's site"}, "method": {"name": "DD-RSH-CAM supercell at one k-point, with the atoms held where r²SCAN+rVV10 left them after a search in PBEsol, and corrected for its size", "program": "VASP 6.6.1, with our DFT code for the band gap and the permittivities, and pydefect 0.10.1 for the correction"}, "notes": ["Charges from +2 to −2 were calculated, in a supercell of 48 atoms whose images lie 11.9 Å apart. There, at one mean-value k-point, away from Γ, VASP relaxed 15 defect structures with PBEsol, and then, with r²SCAN+rVV10, the best at each charge that the defect held. A relaxation stops, often at its first step in the second functional, once it is predicted to gain under 4 meV more in the first or 8 meV in the second, and that gain is counted. One that runs out of steps may have up to 50 meV left. The size correction (after Kumagai and Oba) uses a static permittivity of 21.", "An electron that might trap itself beside it wasn't sought. Only the nearest neighbours are listed, so longer bonds may be left out.", "The remaining notes are on the crystal's structure and ground state.", "The ground state's two gaps alone don't show whether spin–orbit coupling has inverted the bands.", "Without spin–orbit coupling, the gap in r²SCAN+rVV10 of a compound of Pb, Bi or Po can be far wider than the real one, as it is in PbTe and Bi₂Te₃.", "With spin–orbit coupling a gap in r²SCAN+rVV10 is usually too narrow, unless the bands are inverted, so it needn't be nearer the real one than the gap without."], "caution": "Some of these results are doubtful; see the notes after them.", "values": {"host_band_gap_eV": 0.26, "stable_charges": [0], "transition_levels": []}, "structure": {"cell": {"a": 6.888}, "sites": [["La", "4a", 0, 0, 0], ["Pd", "4c", 0.25, 0.25, 0.25], ["Bi", "4b", 0.5, 0.5, 0.5]], "relaxed_in": "r²SCAN+rVV10", "starting_structure": "a calculated one from the Materials Project"}, "ground_state": {"method": "r²SCAN+rVV10", "program": "our DFT code", "energy_above_hull_meV_per_atom": 0, "magnetic_order": "none"}, "notes_on_the_results": {"notes": ["VASP then ran DD-RSH-CAM on one of the defect's structures and on the perfect cell, with the atoms held. Those are the states that were stable in r²SCAN or might become so, and the hybrid hasn't tested any other charge. The valence-band top is the perfect cell's highest level, moved by r²SCAN's step from its k-point to the true top, and the gap of 0.3 eV is DD-RSH-CAM's by our DFT code. These values leave out spin–orbit coupling, which narrows the ground state's gap by 0.19 eV. DD-RSH-CAM's share of exact exchange falls from 100% at short range to 5% at long range, which is the inverse of the crystal's electronic permittivity, and is half way between at 0.4 Å. Where a band edge is made of d levels whose shell isn't full, DD-RSH-CAM's gap can be far too wide: by 1 to 3 eV in the monoxides from MnO to NiO (Liu et al., 2020, J. Phys.: Condens. Matter 32, 015502). In our tests it is 0.7 eV too wide in TiO₂, whose shell is empty, and in LiCoO₂, whose cobalt has no moment, it is 6.5 eV where HSE06 gives 4.2.", "The defect is neutral at every Fermi level, with no level found in the gap. No positive state was found to be stable in the gap. No negative state was found to be stable in the gap.", "Counting from the valence-band top, the study from r²SCAN+rVV10's energies, in HSE06's gap of 0.5 eV, has no level in the gap.", "At a charge of 0, it has 4 Pd at 2.91 Å and 6 La at 3.43 Å, where Bi had 4 Pd at 2.98 Å and 6 La at 3.44 Å.", "Much of the conduction-band bottom lies on La, whose 4f levels r²SCAN+rVV10 misplaces, so the defect's levels are less sure than usual."], "on_the_method": {"known_error": "This sort of defect wasn't checked systematically, but donors' levels deeper than 0.1 eV were 0.4 eV from measured ones on average, and anion vacancies' 0.2 eV."}}, "run_times": {"this_property": ["Our DFT code, r²SCAN DFPT permittivity and Born charges with their ground state (3 atoms, 8×8×8 k-mesh, 12×12×12 k-mesh for the density and further k-points of its own for the field's response): 72 s on 4 vCPUs (AMD EPYC).", "Our DFT code, RPA@r²SCAN dielectric matrix at one q-point with its ground state (3 atoms, 2×2×2 k-mesh, 733 empty bands, 150 eV screening cutoff): 14 s on 4 vCPUs (Intel Xeon).", "Our DFT code, DD-RSH-CAM single point (3 atoms, 6×6×6 k-mesh): 16 s on 16 vCPUs (Intel Xeon).", "Our DFT code, DD-RSH-CAM's screened stand-in single point with band energies (3 atoms, 6×6×6 k-mesh, bands at 1 k-point): 31 s on 16 vCPUs (Intel Xeon).", "Our DFT code, r²SCAN single point, 2 runs (3 atoms): 5 s (5×5×5 k-mesh) and 5 s (8×8×8 k-mesh) on 4 vCPUs (AMD EPYC).", "Our DFT code, r²SCAN single point with band energies, 2 runs (3 atoms, 7×7×7 k-mesh): 4 s (bands at 8 k-points) and 7 s (bands at 69 k-points) on 4 vCPUs (AMD EPYC).", "Our DFT code, HSE06 single point with band energies (3 atoms, 6×6×6 k-mesh, bands at 1 k-point): 10 s on 16 vCPUs (AMD EPYC).", "Our DFT code, r²SCAN single point with band energies (3 atoms, 6×6×6 k-mesh, bands at 4 k-points): 3 s on 4 vCPUs (Intel Xeon).", "Our DFT code, r²SCAN DFPT Γ-point phonons, permittivity and Born charges with their ground state (3 atoms, 8×8×8 k-mesh, 12×12×12 k-mesh for the density and further k-points of its own for the field's response): 52 s on 4 vCPUs (Intel Xeon).", "pydefect, finite-size charge corrections, 12 runs: 2 to 3 s each on 4 vCPUs (AMD EPYC), summing to 28 s.", "Its runs, timed or not, include those on the perfect crystal, and the semilocal search for the defect's structures."]}}